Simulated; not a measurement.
{"formula": "Ca3MgPd3", "space_group": "Cmcm", "property": "surface energy and work function", "of": {"face": "(0 0 1)", "terminations": ["CaPd, with Ca at 2.01 Å beneath it as cut", "Ca, with Pd at 0.26 Å beneath it as cut"]}, "method": {"name": "r²SCAN on a slab", "program": "dft", "known_error": "In our r²SCAN tests, work functions were 0.2 eV too low on average and up to 0.7 (37 faces of 16 crystals), and five elements' mean surface energies within 21% of measurement; compounds' are untested."}, "notes": ["The surface stress is rough: in our test on one face of a metal, it went from 0.8 to 1.9 N/m with the mesh and the thickness.", "The cut breaks 17.5 Ca–Pd (3.03 to 3.20 Å), 13.1 Ca–Ca (3.59 to 3.77 Å), 4.4 Ca–Mg (3.52 Å) and 4.4 Pd–Pd (2.72 Å) bonds per nm², for the two new faces together.", "The slab's two sides differ, so its energy and stress are their means, and any pair of numbers is in the order of the terminations.", "The slab is bare and stoichiometric. A learned potential (PET-OMat) chose its cut and starting positions, from which r²SCAN relaxed it, with its middle held. A reconstruction may have been missed, and no other thickness was tried."], "values": {"mean_surface_energy_J_per_m2": 0.9, "work_function_eV": [3.1, 2.89], "mean_tensile_surface_stress_averaged_over_directions_N_per_m": 0.7, "outer_atoms_move_out_from_slab_middle_A": [{"Ca": 0.04, "Pd": -0.18}, {"Ca": 0.03}]}, "structure": {"cell": {"a": 4.279, "b": 10.675, "c": 14.08}, "sites": [["Ca", "4c", 0, 0.016, 0.25], ["Ca", "8f", 0, 0.294, 0.1071], ["Mg", "4a", 0, 0, 0], ["Pd", "4c", 0, 0.7231, 0.25], ["Pd", "8f", 0, 0.417, 0.5888]], "relaxed_in": "r²SCAN", "starting_structure": "a calculated one from the Alexandria database", "slab": {"atoms": 14, "thickness_A": 14.1, "surface_cell": {"a": 4.28, "b": 5.75, "gamma": 68.2}}}, "ground_state": {"method": "r²SCAN", "program": "dft", "energy_above_hull_meV_per_atom": 0, "magnetic_order": "none"}, "notes_on_the_results": {"notes": ["Another cut of this face gives 0.96 J/m²."]}, "run_times": {"this_property": ["The learned potential PET-OMat, first guess at the structure, which DFT may not use (14 atoms): 9 s on 4 vCPUs (AMD EPYC).", "The learned potential PET-OMat, screening and relaxations of candidate slabs, 3 runs (at most 112 atoms): from 25 s (1 face) to 5.3 min (14 faces) on 16 vCPUs (AMD EPYC), summing to 6.2 min.", "r²SCAN relaxation in a fixed cell, 4 runs (cell with vacuum): from 37 s (28 atoms, 36 k-points, 4 steps) to 90 s (70 atoms, 12 k-points, 5 steps) on 16 vCPUs (Intel Xeon), summing to 3.4 min.", "r²SCAN single point, 8 runs: from 26 s (14 atoms, 845 k-points) to 2.5 min (14 atoms, 744 k-points) on 16 vCPUs (Intel Xeon), summing to 10 min.", "Together these used 5.2 vCPU-hours.", "These runs were for 4 cuts of its faces together."]}}